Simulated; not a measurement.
{"formula": "Ba6PtAgAu", "space_group": "P-31c", "property": "Bader charges", "method": {"name": "r²SCAN, with Bader's analysis of the density", "program": "our DFT code", "known_error": "In our tests on over 100 crystals, our DFT code's and VASP's mean charges of an element differed by 0.01 e in the median, and by about 0.3 e at most, in perchlorates, where our DFT code's match a calculation with all the electrons."}, "notes": ["A Bader charge is not an oxidation state: in a salt it's usually smaller, and in an alloy it also counts how the atoms share the space.", "Our own script averages the atoms' charges, and gives any maximum of the density on a bond between two like atoms of a non-metal or metalloid to those atoms.", "Electrons between the atoms, as in an electride, count as an atom's unless the density has a maximum there.", "The values leave out spin–orbit coupling."], "structure": {"cell": {"a": 8.08, "c": 15.239}, "sites": [["Ba", "12i", 0.0125, 0.3489, 0.1318], ["Pt", "2c", "1/3", "2/3", 0.25], ["Ag", "2b", 0, 0, 0], ["Au", "2d", "2/3", "1/3", 0.25]], "relaxed_in": "r²SCAN", "starting_structure": "a calculated one from the Alexandria database"}, "values": {"mean_charges_e": {"Ba": 0.89, "Pt": -1.98, "Ag": -1.66, "Au": -1.7}, "mean_basin_volumes_Å3": {"Ba": 45.3, "Pt": 48.4, "Ag": 59.3, "Au": 51.6}}, "ground_state": {"method": "r²SCAN", "program": "our DFT code", "energy_above_hull_meV_per_atom": 17, "magnetic_order": "none"}, "run_times": {"this_property": ["Our DFT code, r²SCAN single point with Bader charges (18 atoms, 144 k-points): 39 s on 16 vCPUs (Intel Xeon)."]}}